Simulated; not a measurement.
{"formula": "Y2GeP", "space_group": "Cmcm", "property": "optical response and colour of a metal", "method": {"name": "r²SCAN", "program": "dft", "known_error": "In our tests on 21 metals, its reflectance near 633 nm missed the measured one by 4 percentage points in the median, but by 19 to 28 in copper, TiN and AuAl₂, and in an earlier test by 38 in VN."}, "notes": ["The spectrum is that of independent particles, without local fields or spin–orbit coupling. The free electrons' damping isn't calculated, but taken as 0.1 eV. The transitions between bands are smeared by 0.1 eV, and their lifetimes, which would smooth peaks and dips, are left out.", "A reflectance is a flat surface's at normal incidence, and the colour is that of its mirror reflection in daylight. They and ε are means over polarisations. The film is free-standing and has that mean ε, and the sunlight is AM1.5G. The sphere is far smaller than the wavelength, and a value for a range is a mean over photon energy. The dip is the lowest clear local minimum from 390 to 750 nm, and its place is only rough.", "The lowest plasmon is taken as the first energy at which ε₁ rises through zero with an ε₂ under 2, or under 5 if that zero is sharp. The strongest peak of energy loss can lie far higher. Over 8 eV ε₁ often grazes zero, so the plasmon can be many eV wide, and another zero could have counted. Its energy hasn't been tested against measurement."], "values": {"unscreened_plasma_energy_of_free_electrons_eV": 2.85, "least_unscreened_plasma_energy_over_polarisations_eV": 2.25, "polarisation_of_plasmon_and_onset": "along c", "lowest_plasmon_eV": 15.91, "interband_onset_eV": null, "reflectance_percent": {"450 nm": 42, "550 nm": 36, "633 nm": 37, "650 nm": 38}, "permittivity_at_633_nm": {"ε1": 5.7, "ε2": 11}, "dip_in_reflectance": {"wavelength_nm": 580, "reflectance_percent": 33}, "interband_ε2": {"0.5 eV": 18, "0.75 eV": 14, "1 eV": 12, "1.25 eV": 12, "1.5 eV": 14, "2 eV": 9.6, "3 eV": 13, "5 eV": 8.1}, "colour_CIELAB": {"L*": 67, "a*": 0, "b*": -7, "C*": 7}, "sunlight_absorbed_by_an_opaque_piece_percent": 59, "daylight_through_a_10_nm_film_percent": 39, "width_of_hyperbolic_range_eV": 0.0, "absorption_of_a_small_sphere_in_water_um2_per_um3": {"400 to 700 nm": 12, "700 to 1350 nm": 6.6}, "mean_interband_ε2_from_800_to_2500_nm": 13}, "structure": {"cell": {"a": 4.158, "b": 22.266, "c": 3.972}, "sites": [["Y", "4c", 0, 0.0664, 0.25], ["Y", "4c", 0, 0.3125, 0.25], ["Ge", "4c", 0, 0.4581, 0.25], ["P", "4c", 0, 0.1879, 0.25]], "relaxed_in": "r²SCAN", "starting_structure": "a calculated one from the Alexandria database"}, "ground_state": {"method": "r²SCAN", "program": "dft", "energy_above_hull_meV_per_atom": 8, "magnetic_order": "none"}, "notes_on_the_results": {"notes": ["The free electrons' plasma energy is 2.85 eV (2.4 along a, 2.3 along b and 3.7 along c). The plasmon is given for light polarised along c, where the crystal conducts best. That polarisation's ε₁ first rises through zero at 0.86 eV, but with an ε₂ of 14 that is too damped to count as a plasmon. The lowest zero that is sharp, or has little loss, is the plasmon at 15.91 eV.", "Up to 8 eV, the mean ε₂ of the transitions between bands has local peaks of 18 at 0.5 eV, 14 at 1.5 eV and 14 at 3.3 eV. For light polarised along c, the ε₂ of the transitions between bands is already over 1 at 0.3 eV, the lowest energy that is looked at, so no onset is given. A clear window, in which it stays under 1 just above the plasmon, is looked for only where the plasmon lies under 5 eV.", "At 633 nm, by axis, ε is 7.4 + 7.8i along a, 3.2 + 15i along b and 6.5 + 9.3i along c. Depending on the polarisation, it reflects 32% along a, 45% along b and 35% along c, a contrast of 13 points.", "Between 0.5 and 5 eV, a small sphere of it in water absorbs with its most prominent peak at 2.04 eV, where its cross-section for each volume is 11 μm² per μm³ and ε is 2.6 + 10i for the polarisation that absorbs most. By 5 eV that cross-section has risen further, to 54. The sphere's plasmon needs ε₁ near −3.5 and a small ε₂.", "From 0.34 eV to 0.85 eV, ε₁ is negative for one polarisation and positive for another, and that is the widest of several such stretches. But to count as hyperbolic it has to be larger in size than ε₂ in both, and no such range is 0.05 eV wide. Within that stretch it comes nearest at 0.74 eV, where ε is 4.1 + 16i along a, 4.3 + 20i along b and −3.8 + 14i along c."]}, "run_times": {"this_property": ["r²SCAN single point with independent-particle optics (8 atoms, 324 k-points, 72 empty bands): 9.4 min on 4 vCPUs (AMD EPYC)."]}}